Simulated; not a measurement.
{"formula": "Ca3TeO6", "space_group": "P2_1/c", "property": "point defect", "of": {"defect": "Cl on O's site", "site": ["O", "4e", 0.26, 0.7258, 0.43]}, "method": {"name": "r²SCAN supercell at one k-point, searched from several starting structures in PBEsol, corrected for its size, and set against HSE06's band edges", "program": "VASP 6.6.1, with our DFT code for the band edges and the permittivity, and pydefect 0.10.1 for the correction", "known_error": "Twenty donors' levels were 0.15 eV from measured ones on average, but the seven deeper than 0.1 eV were 0.4 off and the worst 1.4; formation energies were 0.5 eV off for Schottky and Frenkel pairs, nearly all in halides, and a like calculation of neutral oxygen vacancies was 0.8 eV off."}, "notes": ["The remaining notes are on the crystal's structure and ground state.", "The gap in r²SCAN is typically 20 to 30% too narrow, by our tests."], "caution": "Some of these results are doubtful; see the notes after them.", "values": {"host_band_gap_eV": 5.45, "stable_charges": [1, 0, -1], "transition_levels": [{"charges": "+1/0", "above_valence_band_eV": 3.92, "below_conduction_band_eV": 1.54}, {"charges": "0/-1", "above_valence_band_eV": 4.03, "below_conduction_band_eV": 1.42}], "formation_energy_with_fermi_level_at_valence_band_top_eV": {"+1": -0.48, "0": 3.44, "-1": 7.47}, "formation_energy_with_fermi_level_in_mid_gap_eV": 2.25, "growth_for_these_energies": {"favours_the_defect": "most", "chemical_potentials_from_elements_at_0_K_eV": {"Cl": -1.75, "O": -2.0}, "in_equilibrium_with": ["elemental Te", "solid CaCl₂ from the Materials Project"]}, "unpaired_electrons": {"+1": 0, "0": 1, "-1": 0}, "capture_of_a_carrier": {"charge_before": 0, "captures": "hole", "zero_phonon_line_eV": 3.91, "relaxation_energy_eV": 1.42, "mean_phonon_energy_meV": 68, "huang_rhys_factor": 20.8, "classical_barrier_to_nonradiative_capture_eV": 1.1, "emission_peak_if_radiative_eV": 2.5, "emission_width_at_300_K_eV": 0.79}}, "structure": {"cell": {"a": 5.566, "b": 5.812, "c": 9.742, "beta": 124.55}, "sites": [["Ca", "2a", 0, 0, 0], ["Ca", "4e", 0.2288, 0.0549, 0.745], ["Te", "2d", 0.5, 0, 0.5], ["O", "4e", 0.1689, 0.1784, 0.4505], ["O", "4e", 0.26, 0.7258, 0.43], ["O", "4e", 0.3885, 0.0542, 0.2752]], "relaxed_in": "r²SCAN", "starting_structure": "a calculated one from the Materials Project"}, "ground_state": {"method": "r²SCAN", "program": "our DFT code", "energy_above_hull_meV_per_atom": 0, "magnetic_order": "none"}, "notes_on_the_results": {"notes": ["Charges from +1 to −1 were calculated, in a supercell of 80 atoms whose images lie 11.1 Å apart. There, at one mean-value k-point, away from Γ, VASP relaxed 13 defect structures with PBEsol, and then, with r²SCAN, the best at each charge that the defect held. A relaxation stops, often at its first step in the second functional, once it is predicted to gain under 4 meV more in the first or 8 meV in the second, and that gain is counted. One that runs out of steps may have up to 50 meV left. The size correction (after Kumagai and Oba) uses a static permittivity of 11.5 to 17.8 by axis. Of three sites it is on the one that is lowest at a charge of +1, by 0.11 and 0.33 eV in PBEsol. Its other charges were started only there, and on another site its levels may differ.", "Aligned by the mean electrostatic potential, HSE06's valence-band top lies 0.82 eV below r²SCAN's, and its conduction-band bottom 0.32 eV above r²SCAN's, whose gap is 4.31 eV with the supercell's settings. These values leave out spin–orbit coupling, which hardly changes the ground state's gap. Unless it is said below, a deep level stays put while those edges move, so its depth changes by that edge's shift.", "At a charge of +1, it has 1 Te at 2.48 Å, 4 Ca at 2.55 to 2.92 Å and 4 O at 2.88 to 3.01 Å, where O had 1 Te at 1.94 Å, 4 Ca at 2.32 to 2.98 Å and 3 O at 2.71 to 2.75 Å, and lies 0.3 Å off the site. At a charge of 0, with one unpaired electron and 86% of the atoms' spin on one Te and four O, it has 4 Ca at 2.49 to 2.89 Å, 1 Te at 2.64 Å and 2 O at 2.98 to 3.03 Å, where O had 1 Te at 1.94 Å and 4 Ca at 2.32 to 2.98 Å, and lies 0.5 Å off the site. At a charge of −1, it has 4 Ca at 2.46 to 2.92 Å, 1 Te at 2.71 Å and 2 O at 2.94 to 2.99 Å, where O had 1 Te at 1.94 Å and 4 Ca at 2.32 to 2.98 Å, and lies 0.6 Å off the site.", "At a charge of 0 the defect can capture a hole from the valence-band top, which frees 3.91 eV. The atoms then move, by 3.5 amu^½ Å in mass-weighted distance, and give 1.42 eV to phonons, so the emission peaks at 2.50 eV. Of that relaxation, 0.39 eV is the correction for the cell's size, mostly for the ions' polarisation beyond it. The motion and its forces are only those within the cell. By the forces that set off that motion, the phonons' mean energy is 68 meV, and so the Huang–Rhys factor is 21. That makes the band 0.73 eV wide at half its height in the cold, and 0.79 eV at 300 K. The two states' parabolas cross 1.1 eV up, which is the classical barrier to capture without light. Any error in HSE06's gap passes into these energies. Stiff modes rule the phonons' mean energy, so the Huang–Rhys factor is a lower bound. The hole is taken from its band's edge, though by this method it first traps itself in this crystal, by 0.73 eV, which would lower the zero-phonon line by as much. In our tests in GaN, this method's emission peaks were 0.15 to 0.9 eV too low.", "Cl₂ and O₂ are taken as no richer than at 1000 K and 1 bar, and all else is at 0 K. With the Fermi level less than 0.48 eV above the valence-band top its energy is below zero, so it would form until it had pushed the Fermi level back. The supercell's shape and volume were held, and the strain around this Cl reaches its images, so the formation energies may be too high or too low.", "The charge 0 is stable by only 0.06 eV, which is within this method's error, so it may not be stable at all. Only the nearest neighbours are listed, so longer bonds may be left out. HSE06 often makes so wide a gap too narrow, by a few tenths of an eV or, in the widest, by over 2 eV, so levels may lie further from one edge or both than is given, and one just inside the true gap may be missed. The edges' error also passes into the formation energies of charged states, and of those with a shallow or localised carrier.", "Another form of this crystal is 2 meV per atom lower, so this one may be unstable to a distortion that this supercell can't hold."]}, "run_times": {"this_property": ["Our DFT code, r²SCAN single point (20 atoms, 36 k-points): 16 s on 4 vCPUs (AMD EPYC).", "Our DFT code, HSE06 single point with band energies (20 atoms, 24 k-points, bands at 5 k-points): 96 s on 16 vCPUs (AMD EPYC).", "Our DFT code, r²SCAN single point with band energies (20 atoms, 72 k-points, bands at 4 k-points): 18 s on 4 vCPUs (AMD EPYC).", "Our DFT code, r²SCAN DFPT Γ-point phonons, permittivity and Born charges with their ground state (20 atoms, 36 k-points, further k-points of its own for the field's response): 42 s on 16 vCPUs (AMD EPYC).", "pydefect, finite-size charge corrections, 14 runs: 2 to 3 s each on 4 vCPUs (AMD EPYC), summing to 41 s.", "Its runs, timed or not, include those on the perfect crystal, and any on an element, but not those behind its hull of competing phases."]}}